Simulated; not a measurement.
{"formula": "SrRh6P4", "space_group": "P-6m2", "property": "relaxed structure and formation energy", "method": {"name": "r²SCAN", "program": "dft", "known_error": "On compounds other than oxides and halides in our tests, it missed measured formation enthalpies by 0.06 eV per atom and volumes by 1.6% on average. Its competing phases and elements may have used any of our builds. Put on one zero, their energies agreed within 0.13 meV per atom in nine of ten, but about one magnetic run in fifty ended in another state."}, "notes": ["A learned potential took the relaxation's first steps, and DFT finished it. No distortion of lower symmetry was looked for, except any that an order of spins or orbitals brings, so the crystal may be unstable against one.", "The hull is built from a list of measured and predicted phases of these elements, in the same method. Most of those were relaxed by a learned potential and then loosely by DFT, which in a few left the potential's cell as it was.", "In our tests the cohesive energies of 22 transition metals missed by 0.4 eV per atom on average, and a compound carries its elements' errors in proportion.", "The states at the Fermi level are averaged over about 0.1 eV.", "A label such as Rh1 counts that element's sites, in the structure's order.", "The formation energy is relative to fcc Sr (ferromagnetic in r²SCAN, unlike the real metal; the moments lower that metal by about 8 meV per Sr atom), fcc Rh and black P (measured enthalpies usually start from red P or else from white P, which lies higher).", "Our list of phases has no other structure of this formula, so none was compared."], "values": {"formation_energy_eV_per_atom": -0.861, "energy_above_hull_meV_per_atom": 102, "cohesive_energy_eV_per_atom": 5.22, "band_gap_eV": 0.0, "states_at_fermi_level_per_eV_per_atom": 0.49, "unenhanced_sommerfeld_coefficient_mJ_per_K2_per_mol_of_atoms": 1.15, "density_g_per_cm3": 8.68, "volume_Å3_per_atom": 14.41, "magnetic_order": "none", "dimensions_of_bonding": 3, "is_polar": false, "nearest_neighbours_Å": {"Rh–P": 2.39, "Sr–P": 2.98}, "neighbours": {"Sr": "6 P at 2.98 Å and 6 Rh at 3.07 Å [SrP₆ trigonal prism]", "Rh1": "5 P (1 at 2.43 and 4 at 2.50 Å) and 6 Rh (2 at 2.80 and 4 at 2.84 Å)", "Rh2": "4 P (2 at 2.39 and 2 at 2.46 Å), 6 Rh (2 at 2.78 and 4 at 2.84 Å) and 2 Sr at 3.07 Å [RhP₄ tetrahedron, angles 98 to 115°]", "P1": "9 Rh (3 at 2.43 and 6 at 2.46 Å)", "P2": "6 Rh (2 at 2.39 and 4 at 2.50 Å) and 2 Sr at 2.98 Å"}, "shortest_distances_of_other_pairs_Å": {"Sr–Sr": 3.72}, "lowest_mixture_of_other_formulas": [{"formula": "Rh2P", "space_group": "Fm-3m", "share_of_atoms": 0.545, "formation_energy_eV_per_atom": -0.844, "structure_is_from": "the Materials Project"}, {"formula": "SrRh2P2", "space_group": "P3_221", "share_of_atoms": 0.455, "formation_energy_eV_per_atom": -1.105, "structure_is_by_analogy": true}], "energy_above_that_mixture_meV_per_atom": 102}, "structure": {"cell": {"a": 7.013, "c": 3.722}, "sites": [["Sr", "1a", 0, 0, 0], ["Rh", "3j", 0.5336, 0.4664, 0], ["Rh", "3k", 0.2011, 0.7989, 0.5], ["P", "1c", "1/3", "2/3", 0], ["P", "3k", 0.8086, 0.1914, 0.5]], "relaxed_in": "r²SCAN", "before_relaxation": {"source": "a calculated one from the Open Quantum Materials Database", "space_group": "P-6m2", "cell": {"a": 7.074, "c": 3.742}, "sites": [["Sr", "1a", 0, 0, 0], ["Rh", "3j", 0.5342, 0.4658, 0], ["Rh", "3k", 0.2009, 0.7991, 0.5], ["P", "1c", "1/3", "2/3", 0], ["P", "3k", 0.8083, 0.1917, 0.5]]}}, "notes_on_the_results": {"notes": ["Through its 6 P, Sr shares faces with 2 Sr, edges with 12 Rh, and corners with 12 Rh. Through its 5 P, Rh1 shares edges with 2 Sr and 8 Rh, and corners with 4 Sr and 12 Rh (Rh–P–Rh 120 to 137°). Through its 4 P, Rh2 shares edges with 2 Sr and 6 Rh, and corners with 14 Rh (Rh–P–Rh 98 to 142°).", "The relaxed crystal is itself among the listed phases, one built by analogy.", "No lower state came from starting with parallel or opposed spins."]}, "run_times": {"relaxation_and_ground_state": ["The learned potential PET-MAD, first guess at the structure, which DFT may not use (11 atoms): 16 s on 4 vCPUs (AMD EPYC).", "r²SCAN single point, 10 runs (11 atoms): from 15 s (250 k-points, light settings) to 37 s (250 k-points, spin-polarised, light settings) on 4 vCPUs (Intel Xeon), summing to 4.2 min.", "r²SCAN single point, 3 runs (spin-polarised, light settings): from 8 s (22 atoms, 5×5×5 k-mesh) to 19 s (11 atoms, 250 k-points) on 16 vCPUs, summing to 41 s.", "r²SCAN relaxation (11 atoms, 270 k-points, 5 steps): 36 s on 4 vCPUs (Intel Xeon).", "r²SCAN single point with band energies (11 atoms, 396 k-points, bands at 148 k-points): 9 s on 16 vCPUs (AMD EPYC).", "Together these used 34 vCPU-minutes."]}}